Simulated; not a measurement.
{"formula": "Rb3VTeSe3", "space_group": "R3m", "property": "Bader charges", "method": {"name": "r²SCAN+rVV10, with Bader's analysis of the density", "program": "our DFT code", "known_error": "In our tests on over 100 crystals, our DFT code's and VASP's mean charges of an element differed by 0.01 e in the median, and by about 0.3 e at most, in perchlorates, where our DFT code's match a calculation with all the electrons."}, "notes": ["A Bader charge is not an oxidation state: in a salt it's usually smaller, and in an alloy it also counts how the atoms share the space.", "Our own script averages the atoms' charges, and gives any maximum of the density on a bond between two like atoms of a non-metal or metalloid to those atoms.", "The values leave out spin–orbit coupling.", "The remaining notes are on the crystal's structure and ground state.", "The gap in r²SCAN+rVV10 is typically 20 to 30% too narrow, by our tests."], "values": {"mean_charges_e": {"Rb": 0.8, "V": 1.41, "Te": -1.0, "Se": -0.93}, "mean_basin_volumes_Å3": {"Rb": 29.6, "V": 11.4, "Te": 50.8, "Se": 42.8}}, "structure": {"cell": {"a": 10.899, "c": 8.166}, "sites": [["Rb", "9b", 0.1453, 0.8547, 0], ["V", "3a", 0, 0, 0.6175], ["Te", "3a", 0, 0, 0.3028], ["Se", "9b", 0.2203, 0.7797, 0.3783]], "relaxed_in": "r²SCAN+rVV10", "starting_structure": "a calculated one from the Open Quantum Materials Database"}, "ground_state": {"method": "r²SCAN+rVV10", "program": "our DFT code", "energy_above_hull_meV_per_atom": 52, "magnetic_order": "none"}, "run_times": {"this_property": ["Our DFT code, r²SCAN+rVV10 single point with Bader charges (8 atoms, 175 k-points): 56 s on 4 vCPUs (Intel Xeon)."]}}